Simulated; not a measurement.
{"reaction": "PI2 → PI + I", "what": "Loss of I from phosphorus diiodide as a radical, in the gas", "about": "Each species is calculated as one uncharged molecule in vacuum, in its lowest form found, whatever its form in a real solid, liquid or vapour. Molecules are chosen to fill series, and some have never been made.", "series": ["Loss of I from MI2 as a radical, in the gas", "Loss of X from PX2 as a radical, in the gas", "Loss of I from PIₙ as a radical, in the gas"], "method": {"program": "The DFT code, in Gaussian basis sets, with all electrons and scalar relativity (X2C).", "structures": "Shapes, conformers and spins were searched with the learned potential OrbMol-v2. The lowest few of each spin were then relaxed in PBE0-D3(BJ), which also gave the harmonic vibrations. That used x2c-TZVPPall on C and H, and the energies' basis on other atoms.", "energies": "Single points on those structures, each with a search for lower electronic states, in x2c-TZVPPall (quadruple zeta from K on) with added diffuse functions, and with no counterpoise correction. Open shells are unrestricted, and so is a singlet where that lowers it. Each species has the spin that is lowest in ωB97M-V, which is the main method. ωB97M(2) is a double hybrid.", "CCSD(T)": "On restricted Hartree–Fock orbitals, in x2c-TZVPPall, plus MP2's change on going to x2c-QZVPPall with added diffuse functions. Hf to Hg instead have cc-pwCVTZ-PP and cc-pwCVQZ-PP, with core potentials. The valence is correlated, with any shells just under it, and the rest is frozen. It isn't extrapolated to a complete basis.", "thermal_terms": "An ideal gas at 1 bar, of rigid rotors with PBE0-D3(BJ)'s unscaled harmonic vibrations. The entropy of modes under about 100 cm⁻¹ is damped by Grimme's formula. Only one conformer counts, so entropies and free energies of floppy molecules are rough. All the methods share these terms, and the spin–orbit shift.", "charges_and_bond_orders": "Intrinsic charges and spin populations come from the DFT code's own form of intrinsic atomic orbitals, and bond orders are Wiberg–Mayer indices in similar orbitals.", "spin_orbit_coupling": "Its shift is that of self-consistent two-component PBE0, in a triple-zeta basis with spin–orbit core potentials on heavy atoms. A light degenerate radical has its first-order lowering instead, and a free F, Cl or Br atom has its hydride's shift plus that lowering (an atom's from the DFT code's built-in PBE atom)."}, "check_against_measurements": "On 36 measured main-group bond enthalpies (nearly all to H, halogens or alkyls, and none of them to Ga or In), ωB97M-V is off by a mean of 10 kJ/mol (3.1%), and passes the marks that were set beforehand. Its changes between like molecules are 18% off, and 40 of the 40 clear ones have the right sign. The other methods' mean errors are PBE0-D3(BJ) 4.7% on 39, r²SCAN-D4 5.4% on 39, ωB97M(2) 3.3%, CCSD(T) 3.3% on 38. Cases that the two ωB97M functionals were probably fitted to don't count for those.", "check_of_the_search": "Of 139 random reactions that were searched again, with 2.5 times the effort and other random starts, 0 of 263 species and 2 of 32 saddles came out over 4 kJ/mol lower. The largest fall in a barrier was 41 kJ/mol (13%). The reaction enthalpies moved by a mean of 0.1 kJ/mol (0.04%). That leaves out 1 whose repeat hadn't ended.", "products_less_reactants": {"enthalpy_at_298_K_kJ_per_mol": {"ωB97M-V": 189.1, "PBE0-D3(BJ)": 204.1, "r²SCAN-D4": 200.6, "ωB97M(2)": 194.0, "CCSD(T)": 189.6}, "agreement": "The 5 values agree on its sign. They span 15 kJ/mol, or 8% of ωB97M-V's.", "its_parts_kJ_per_mol": {"ωB97M-V electronic energy": 219.7, "spin–orbit shift": -30.4, "PBE0-D3(BJ) zero-point energy": -2.5, "heating to 298 K": 2.3}, "PBE0-D3(BJ)_entropy_at_298_K_J_per_mol_K": 111, "ωB97M-V_Gibbs_energy_at_1_bar_kJ_per_mol": {"298 K": 156, "500 K": 133, "700 K": 109}, "D3(BJ)_dispersion's_part_of_PBE0's_value_kJ_per_mol": 8.1}, "the_broken_bond_in_PBE0-D3(BJ)": {"ligand": "I", "distances_Å": {"P–I": 2.412}, "bond_order": 1.15, "relaxed_force_constant_N_per_m": 181, "ligand's_intrinsic_charge_e": -0.03, "ligand's_Bader_charge_e": -0.14, "electronic_energy_to_part_the_unrelaxed_fragments_kJ_per_mol": 235, "their_relaxation_afterwards_kJ_per_mol": {"the rest": -1, "the ligand": 0}}, "ceilings_on_the_rate": {"method": "A rough ceiling, as no path was searched: the equilibrium constant, times the rate at which the two products would rejoin if every collision of hard spheres 5 Å across did so, and at most kT/h. A barrier to rejoining, a change of spin or the need to line up makes the real rate lower, perhaps by powers of ten. It's the forward rate alone, in the high-pressure limit, so a small molecule at a reactor's pressure can be far slower, and a surface far faster. The rates aren't checked against measurements, and an error of 10 kJ/mol changes one 8-fold at 300 °C. The methods share their entropies, whose error can be tenfold too, and isn't in the spread.", "200 °C": {"log10_of_the_rate_per_s": {"ωB97M-V": -5.3, "PBE0-D3(BJ)": -7.0, "r²SCAN-D4": -6.6, "ωB97M(2)": -5.9, "CCSD(T)": -5.4}, "spread_across_methods_in_powers_of_ten": 1.7, "in_ωB97M-V": {"set_by": "the products' parting", "ΔH_kJ_per_mol": 189, "log10_of_the_prefactor_of_exp(−ΔH/RT)_per_s": 15.6}}, "300 °C": {"log10_of_the_rate_per_s": {"ωB97M-V": -1.7, "PBE0-D3(BJ)": -3.1, "r²SCAN-D4": -2.7, "ωB97M(2)": -2.2, "CCSD(T)": -1.7}, "spread_across_methods_in_powers_of_ten": 1.4, "in_ωB97M-V": {"set_by": "the products' parting", "ΔH_kJ_per_mol": 189, "log10_of_the_prefactor_of_exp(−ΔH/RT)_per_s": 15.6}}, "400 °C": {"log10_of_the_rate_per_s": {"ωB97M-V": 0.8, "PBE0-D3(BJ)": -0.3, "r²SCAN-D4": 0.0, "ωB97M(2)": 0.5, "CCSD(T)": 0.8}, "spread_across_methods_in_powers_of_ten": 1.2, "in_ωB97M-V": {"set_by": "the products' parting", "ΔH_kJ_per_mol": 189, "log10_of_the_prefactor_of_exp(−ΔH/RT)_per_s": 15.5}}}, "species": [{"species": "PI2", "name": "phosphorus diiodide", "formula": "I2P", "spin": "doublet", "⟨S²⟩_in_ωB97M-V": 0.755, "starts_relaxed": {"by the learned potential": 8, "by DFT, until clearly higher": 3}, "in_PBE0-D3(BJ)": {"bonds_to_the_centre": [{"ligand": "I", "count": 2, "distances_Å": {"P–I": 2.412}, "bond_order": 1.15, "relaxed_force_constant_N_per_m": 181, "ligand's_intrinsic_charge_e": -0.03}], "angles_degrees": {"I–P–I": [104]}, "centre's_charge_e": {"intrinsic": 0.05, "Bader": 0.28}, "centre's_intrinsic_spin_population": 0.82, "dipole_moment_D": 0.02, "highest_filled_level_eV": -6.47, "orbital_gap_eV": 3.0, "zero_point_energy_kJ_per_mol": 4.8, "entropy_at_298_K_J_per_mol_K": 325, "strongest_harmonic_infrared_bands_[cm⁻¹,km/mol]": [[348, 7], [362, 78]], "atoms_Å": "P 0.000 0.000 0.000; I -0.779 -0.335 2.258; I 2.010 -1.325 -0.144"}}, {"species": "PI", "name": "phosphorus monoiodide", "formula": "IP", "spin": "triplet", "⟨S²⟩_in_ωB97M-V": 2.007, "spins_tried": ["singlet", "triplet"], "starts_relaxed": {"by the learned potential": 18, "by DFT, until clearly higher": 2}, "in_PBE0-D3(BJ)": {"bonds_to_the_centre": [{"ligand": "I", "count": 1, "distances_Å": {"P–I": 2.37}, "bond_order": 1.35, "relaxed_force_constant_N_per_m": 214, "ligand's_intrinsic_charge_e": 0.03}], "centre's_charge_e": {"intrinsic": -0.03, "Bader": 0.14}, "centre's_intrinsic_spin_population": 1.82, "dipole_moment_D": 0.07, "highest_filled_level_eV": -6.71, "orbital_gap_eV": 3.69, "zero_point_energy_kJ_per_mol": 2.3, "entropy_at_298_K_J_per_mol_K": 256, "strongest_harmonic_infrared_bands_[cm⁻¹,km/mol]": [[382, 24]], "atoms_Å": "P 0.000 0.000 0.000; I 1.505 -0.533 -1.751"}}, {"species": "I", "name": "iodine atom", "formula": "I", "smiles": "[I]", "spin": "doublet", "⟨S²⟩_in_ωB97M-V": 0.753}], "run_times": ["search over shapes, conformers and spins, with the learned potential OrbMol-v2, 2 runs (2 to 3 atoms): 9 to 10 s each on 4 vCPUs (AMD EPYC).", "PBE0-D3(BJ) relaxations and vibrations, in the DFT code, 3 runs (1 to 3 atoms): 6 to 277 s each on 4 vCPUs (AMD EPYC).", "single points in four functionals, with PBE0's charges and bond orders, in the DFT code, 3 runs (1 to 3 atoms): 7 to 44 s each on 4 vCPUs (AMD EPYC).", "PBE0 single points without and with spin–orbit coupling, in the DFT code, 3 runs (1 to 3 atoms): 4 to 25 s each on 4 vCPUs (AMD EPYC).", "CCSD(T) in a triple-zeta basis, and MP2 in a quadruple-zeta one, in the DFT code (3 atoms): 55 s on 8 vCPUs (AMD EPYC).", "CCSD(T) in a triple-zeta basis, and MP2 in a quadruple-zeta one, in the DFT code, 2 runs (1 to 2 atoms): 5 to 12 s each on 4 vCPUs (AMD EPYC).", "PBE0-D3(BJ) single points of the two unrelaxed fragments, in the DFT code (2 atoms): 8 s on 4 vCPUs (AMD EPYC)."]}